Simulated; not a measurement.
{"series": "Si in place of W at the grain boundaries of WSi2 (C11b)", "what_changes": "the boundary", "about": "These values are gathered from the members' own records, and the series may have further members that aren't given here. A pair of members is compared in the methods that have both. The methods disagree on it if two put it in opposite orders, each by more than any stated margin, and it's otherwise too close to tell if one is within that margin. Signs are counted likewise. A percentage is null where the mean size is within the margin. Agreement between methods doesn't show that they're right.", "quantities": [{"quantity": "segregation energy, in eV: the guest's lowest form at the boundary less its lowest in the bulk, so negative where it's bound", "methods_and_checks": ["r²SCAN relaxations, from a learned potential's search, with the other methods as single points on those structures, scaled to their own lattices. They're at 0 K, with one guest in a small periodic cell. A guest is kept to its named sort of site, in the bulk too, though it may prefer another. In our tests on 6 cases in conducting compounds, twice the area moved the lowest segregation energy by 0.03 eV on average (3% of the mean size, and at most 0.05 eV), and the change in the work of separation by 0.02 eV on average (2% of the mean size, and at most 0.03 eV). Harder searches on other potentials found a form over 0.05 eV lower, in the bulk or at the boundary, in 1 of 20 random cases, and on the faces in 1 of 20. The wider cells were of NiAl, RuAl and TiN, the searches were in those, ZrN and TaN, and neither had a silicide or an antisite. The perfect crystal's energy, from which a segregation energy counts, is corrected to a cell of 432 sites, by a method's own change there, or else by that of r²SCAN (or RPBE, for RPBE+D4). In MoSi2 and WSi2 a defect's energy can converge slowly with the cell's size. So a weak binding's sign may differ at a lower coverage. Too few measurements could be compared to pass or fail our segregation energies in conducting compounds. Against the only one, a loosely measured free energy in NiAl, r²SCAN bound the guest too strongly, by 438% of the measured size."], "members": [{"member": "(103)[010] symmetric tilt boundary", "r²SCAN": -1.36, "PBEsol": -1.36, "RPBE": -1.38}, {"member": "(211) twin boundary", "r²SCAN": -2.37, "PBEsol": -2.16, "RPBE": -2.13}, {"member": "(112)[1-10] symmetric tilt boundary", "r²SCAN": -2.69, "PBEsol": -2.43, "RPBE": -2.39}, {"member": "(114)[1-10] symmetric tilt boundary", "r²SCAN": -2.83, "PBEsol": -2.55, "RPBE": -2.45}], "agreement": {"margin": 0.05, "all methods": {"on_each_member's_sign": {"agree": 4, "disagree": 0}, "on_each_pair's_order": {"agree": 6, "disagree": 0}}, "PBEsol against r²SCAN": {"on_each_member's_sign": {"agree": 4, "disagree": 0}, "on_each_pair's_order": {"agree": 6, "disagree": 0}, "mean_difference": 0.188, "mean_absolute_difference_as_percent_of_the_mean_size": 8.1, "mean_absolute_difference_in_changes_between_members_as_percent_of_their_mean_size": 18.8}, "RPBE against r²SCAN": {"on_each_member's_sign": {"agree": 4, "disagree": 0}, "on_each_pair's_order": {"agree": 6, "disagree": 0}, "mean_difference": 0.225, "mean_absolute_difference_as_percent_of_the_mean_size": 10.2, "mean_absolute_difference_in_changes_between_members_as_percent_of_their_mean_size": 26.6}}}, {"quantity": "change in the ideal work of separation, in eV for each guest, when the boundary is parted into two free faces, with the guest in its lowest form on or just under either face", "methods_and_checks": ["r²SCAN relaxations, from a learned potential's search, with the other methods as single points on those structures, scaled to their own lattices. They're at 0 K, with one guest in a small periodic cell. A guest is kept to its named sort of site, in the bulk too, though it may prefer another. In our tests on 6 cases in conducting compounds, twice the area moved the lowest segregation energy by 0.03 eV on average (3% of the mean size, and at most 0.05 eV), and the change in the work of separation by 0.02 eV on average (2% of the mean size, and at most 0.03 eV). Harder searches on other potentials found a form over 0.05 eV lower, in the bulk or at the boundary, in 1 of 20 random cases, and on the faces in 1 of 20. The wider cells were of NiAl, RuAl and TiN, the searches were in those, ZrN and TaN, and neither had a silicide or an antisite. Too few measurements could be compared to pass or fail our changes to cohesion in conducting compounds. r²SCAN had the right sign for 0 of 2 guests that mechanical tests find to strengthen NiAl's boundaries, or for 2 of 2 with the guest left where the cut finds it. No other compound was checked."], "members": [{"member": "(103)[010] symmetric tilt boundary", "r²SCAN": -3.58, "PBEsol": -2.94, "RPBE": -3.08}, {"member": "(211) twin boundary", "r²SCAN": -2.46, "PBEsol": -2.33, "RPBE": -2.13}, {"member": "(112)[1-10] symmetric tilt boundary", "r²SCAN": -1.69, "PBEsol": -1.65, "RPBE": -1.51}, {"member": "(114)[1-10] symmetric tilt boundary", "r²SCAN": -2.1, "PBEsol": -2.13, "RPBE": -1.95}], "agreement": {"margin": 0.05, "all methods": {"on_each_member's_sign": {"agree": 4, "disagree": 0}, "on_each_pair's_order": {"agree": 6, "disagree": 0}}, "PBEsol against r²SCAN": {"on_each_member's_sign": {"agree": 4, "disagree": 0}, "on_each_pair's_order": {"agree": 6, "disagree": 0}, "mean_difference": 0.195, "mean_absolute_difference_as_percent_of_the_mean_size": 8.5, "mean_absolute_difference_in_changes_between_members_as_percent_of_their_mean_size": 34.8}, "RPBE against r²SCAN": {"on_each_member's_sign": {"agree": 4, "disagree": 0}, "on_each_pair's_order": {"agree": 6, "disagree": 0}, "mean_difference": 0.29, "mean_absolute_difference_as_percent_of_the_mean_size": 11.8, "mean_absolute_difference_in_changes_between_members_as_percent_of_their_mean_size": 19.9}}}]}